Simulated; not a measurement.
{"formula": "InNbB2O6", "space_group": "Pmn2_1", "property": "Seebeck coefficient against doping and temperature", "of": {"carriers": "electrons"}, "method": {"name": "Boltzmann equation at a constant relaxation time, on HSE06's bands with spin–orbit coupling, as our own script fitted them to its levels and r²SCAN's", "program": "The DFT code and BoltzTraP2 26.3.1", "known_error": "In our only tests with gaps over 1 eV in r²SCAN, on three oxides and TiCoSb, whose gaps reach 2.2 eV, it fell short of all 14 measured coefficients, typically by a third. Our checks add no k-points between the lines that a note describes, so a value can occasionally be off by several times what they show, above all where many bands cross near an edge, as in a supercell."}, "notes": ["Each mass is that of one parabolic band with as many electrons and the same conductivity or Seebeck coefficient.", "The values without an axis are for grains of all orientations side by side.", "While one sign of carrier conducts, the coefficient depends on how the relaxation time changes with energy, and not on its length. The second set of values has scattering in proportion to the density of states, which in doped crystals missed measurements by more, nearly always falling short, and sometimes had the wrong sign.", "Doping only moves the Fermi level in the static crystal's bands, which is crude at 10²¹ per cm³. Phonon drag and polarons are left out, and whether the crystal can be so doped or so heated isn't calculated.", "The remaining notes are on the crystal's structure and ground state.", "The gap in r²SCAN is typically 20 to 30% too narrow, by our tests."], "values": {"net_doping_per_cm3": [1e+18, 1e+19, 1e+20, 1e+21], "seebeck_coefficient_microvolt_per_K": {"300 K": [-481, -286, -120, -63], "600 K": [-600, -403, -223, -113], "900 K": [-686, -489, -300, -150]}, "seebeck_coefficient_with_scattering_by_density_of_states_microvolt_per_K": {"300 K": [-431, -237, -72, -2], "600 K": [-516, -319, -132, -25], "900 K": [-578, -380, -190, -54]}, "seebeck_coefficient_by_axis_microvolt_per_K": {"a": {"300 K": [-482, -287, -119, -52], "600 K": [-592, -395, -213, -94], "900 K": [-667, -469, -279, -126]}, "b": {"300 K": [-483, -288, -122, -70], "600 K": [-606, -410, -231, -123], "900 K": [-698, -501, -312, -162]}, "c": {"300 K": [-476, -281, -115, -55], "600 K": [-590, -394, -214, -99], "900 K": [-671, -473, -284, -133]}}, "conductivity_over_relaxation_time_1e18_per_ohm_m_s": {"300 K": [0.035, 0.35, 3.3, 26], "600 K": [0.032, 0.32, 3.1, 25], "900 K": [0.028, 0.28, 2.7, 24]}, "conductivity_over_relaxation_time_by_axis_1e18_per_ohm_m_s": {"a": {"300 K": [0.031, 0.31, 3.0, 20], "600 K": [0.028, 0.27, 2.6, 19], "900 K": [0.023, 0.23, 2.2, 17]}, "b": {"300 K": [0.058, 0.58, 5.6, 47], "600 K": [0.054, 0.54, 5.3, 47], "900 K": [0.05, 0.5, 4.9, 45]}, "c": {"300 K": [0.016, 0.16, 1.5, 10], "600 K": [0.014, 0.14, 1.3, 9.6], "900 K": [0.011, 0.11, 1.1, 8.7]}}, "fermi_level_above_the_conduction_band_bottom_eV": {"300 K": [-0.08, -0.02, 0.08, 0.27], "600 K": [-0.22, -0.1, 0.04, 0.24], "900 K": [-0.4, -0.22, -0.03, 0.21]}, "conductivity_mass_in_electron_masses": {"300 K": [0.81, 0.81, 0.84, 1.1], "600 K": [0.89, 0.89, 0.92, 1.1], "900 K": [1.0, 1.0, 1.0, 1.2]}, "seebeck_mass_in_electron_masses": {"300 K": [0.91, 0.91, 0.97, 2.2], "600 K": [1.1, 1.2, 1.3, 2.1], "900 K": [1.5, 1.5, 1.6, 2.0]}, "highest_power_factor_over_relaxation_time_1e10_W_per_m_K2_s": {"300 K": 10, "600 K": 32, "900 K": 53}, "doping_at_that_power_factor_per_cm3": {"300 K": 1e+21, "600 K": 1e+21, "900 K": 1e+21}, "seebeck_coefficient_at_that_power_factor_microvolt_per_K": {"300 K": -63, "600 K": -113, "900 K": -150}, "with_a_coefficient_of_at_least_100_microvolt_per_K": {"highest_power_factor_over_relaxation_time_1e10_W_per_m_K2_s": {"300 K": 4.9}, "doping_at_that_power_factor_per_cm3": {"300 K": 1e+20}, "seebeck_coefficient_at_that_power_factor_microvolt_per_K": {"300 K": -101}}, "gap_of_these_bands_eV": 3.25}, "structure": {"cell": {"a": 7.544, "b": 3.966, "c": 9.432}, "sites": [["In", "2a", 0, 0.1335, 0], ["Nb", "2a", 0, 0.6795, 0.3902], ["B", "4b", 0.1652, 0.471, 0.6785], ["O", "2a", 0, 0.1303, 0.3936], ["O", "2a", 0, 0.4117, 0.7413], ["O", "4b", 0.1799, 0.6187, 0.5497], ["O", "4b", 0.1912, 0.6289, 0.2532]], "relaxed_in": "r²SCAN", "starting_structure": "a calculated one from the Open Quantum Materials Database"}, "ground_state": {"method": "r²SCAN", "program": "dft", "energy_above_hull_meV_per_atom": 55, "magnetic_order": "none"}, "notes_on_the_results": {"notes": ["The bands are r²SCAN's, corrected by a fit to HSE06's own levels at 39 k-points. Near the edges the fit misses a point that is left out of it by about 1 meV, on average.", "The bands have a gap of 3.25 eV, against a gap of 2.65 eV in r²SCAN with spin–orbit coupling.", "Within 0.3 eV of their bottom, the conduction bands have minima at the zone-boundary point k = (0, 0.5, 0) (one valley), at Γ (one valley, 0.16 eV higher), at the zone-boundary point k = (0, 0.5, 0.5) (one valley, in one spin–orbit branch, 0.19 eV higher) and at the zone-boundary point k = (0.5, 0, 0.5) (one valley, in one spin–orbit branch, 0.29 eV higher). Here k is in the reciprocal axes of the conventional cell. Valleys with a barrier of under 15 meV between them count as one. Where the coupling parts the spins, a valley that is named for a point may lie beside it. Where two bands cross, the interpolation can make the crossing look like a valley.", "The sums count the calculated bands' states within 1.2 eV of the band edges, with BoltzTraP2's limit on the Fermi function's argument (fd._FD_XMAX) set to 60. For the second set, our script finds the mean squared velocity at each energy in bins of 0.005 meV, on up to eight randomly shifted k-meshes.", "BoltzTraP2 interpolated the bands from 373 k-points that symmetry leaves distinct, and misses further points near the edges by about 1 meV. The crystal's lattice planes lie up to 9.4 Å apart, so each k-point near a band edge was put on a line of 12 across the zone, at right angles to those planes. As a check, the sums were repeated with lines of half as many, and with a Fourier series that is smoother from one line to the next, each time with other random shifts. That changes the given tables of Seebeck coefficients and conductivities by 2% or less, with a coefficient's size taken as at least 86 μV/K and at most 500.", "The highest power factor is sought among the dopings of 10¹⁷ to 10²¹ per cm³ that give the coefficient the carriers' own sign, and leave the Fermi level within 0.5 eV of the gap. At 300, 600 and 900 K it is still rising at one of those limits. At 300 K its coefficient is under 100 μV/K in size, so the carriers' own conduction of heat would leave a poor thermoelectric."]}, "run_times": {"this_property": ["r²SCAN+SOC single point with band energies, 7 runs (20 atoms, 36 k-points): from 11 s (bands at 16 k-points) to 63 s (bands at 55 k-points) on 16 vCPUs, summing to 2.7 min.", "Gaussian-process model of a hybrid's correction to the bands, 3 runs: 1 to 2 s each on 4 vCPUs (AMD EPYC), summing to 5 s.", "HSE06+SOC single point with band energies, 3 runs (20 atoms, 20 k-points, light settings): from 1.7 min (bands at 12 k-points) to 2.5 min (bands at 9 k-points) on 16 vCPUs (AMD EPYC), summing to 6.1 min.", "r²SCAN+SOC single point with band energies, 2 runs (20 atoms, 36 k-points, bands at 107 k-points): 86 s to 2.4 min each on 16 vCPUs (Intel Xeon).", "BoltzTraP2, band interpolation and Boltzmann transport, 3 runs (20 atoms, 16 bands): from 14 s to 18 s (both of those: 373 irreducible k-points) on 4 vCPUs (AMD EPYC), summing to 48 s.", "BoltzTraP2, band interpolation and search for valleys (20 atoms, 16 bands, 165 irreducible k-points): 3 s on 4 vCPUs (AMD EPYC).", "Together these used 3.4 vCPU-hours."]}}